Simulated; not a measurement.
{"formula": "SnN2S2", "space_group": "C2/m", "property": "Seebeck coefficient against doping and temperature", "of": {"carriers": "electrons"}, "method": {"name": "Boltzmann equation at a constant relaxation time, on HSE06's bands with spin–orbit coupling, as our own script fitted them to its levels and r²SCAN's", "program": "The DFT code and BoltzTraP2 26.3.1", "known_error": "In our only tests with gaps over 1 eV in r²SCAN, on three oxides and TiCoSb, whose gaps reach 2.2 eV, it fell short of all 14 measured coefficients, typically by a third. Our checks add no k-points between the lines that a note describes, so a value can occasionally be off by several times what they show, above all where many bands cross near an edge, as in a supercell."}, "notes": ["Each mass is that of one parabolic band with as many electrons and the same conductivity or Seebeck coefficient.", "While one sign of carrier conducts, the coefficient depends on how the relaxation time changes with energy, and not on its length. The second set of values has scattering in proportion to the density of states, which in doped crystals missed measurements by more, nearly always falling short, and sometimes had the wrong sign.", "The highest power factor is sought among the dopings of 10¹⁷ to 10²¹ per cm³ that give the coefficient the carriers' own sign, and leave the Fermi level within 0.5 eV of the gap.", "Doping only moves the Fermi level in the static crystal's bands, which is crude at 10²¹ per cm³. Phonon drag and polarons are left out, and whether the crystal can be so doped or so heated isn't calculated.", "The remaining notes are on the crystal's structure and ground state.", "The gap in r²SCAN+rVV10 is typically 20 to 30% too narrow, by our tests."], "caution": "Some of these results are doubtful; see the notes after them.", "values": {"net_doping_per_cm3": [1e+18, 1e+19, 1e+20, 1e+21], "seebeck_coefficient_microvolt_per_K": {"300 K": [-594, -396, -201, -40], "600 K": [-658, -460, -262, -76], "900 K": [-693, -495, -296, -104]}, "seebeck_coefficient_with_scattering_by_density_of_states_microvolt_per_K": {"300 K": [-570, -373, -188, -37], "600 K": [-647, -449, -253, -70], "900 K": [-684, -486, -288, -96]}, "seebeck_coefficient_by_axis_microvolt_per_K": {"best conducting": {"300 K": [-588, -390, -196, -39], "600 K": [-654, -456, -258, -75], "900 K": [-690, -492, -294, -103]}, "second": {"300 K": [-602, -404, -207, -41], "600 K": [-662, -464, -266, -78], "900 K": [-696, -498, -299, -106]}, "third": {"300 K": [null, null, null, null], "600 K": [null, null, null, null], "900 K": [null, null, null, null]}}, "conductivity_over_relaxation_time_1e18_per_ohm_m_s": {"300 K": [0.05, 0.5, 5.0, 46], "600 K": [0.048, 0.48, 4.8, 45], "900 K": [0.047, 0.47, 4.7, 44]}, "conductivity_over_relaxation_time_by_axis_1e18_per_ohm_m_s": {"best conducting": {"300 K": [0.082, 0.82, 8.0, 70], "600 K": [0.076, 0.76, 7.5, 69], "900 K": [0.073, 0.73, 7.2, 67]}, "second": {"300 K": [0.067, 0.67, 6.9, 68], "600 K": [0.069, 0.69, 6.9, 67], "900 K": [0.068, 0.68, 6.8, 65]}, "third": {"300 K": [null, null, null, null], "600 K": [null, null, null, null], "900 K": [null, null, null, null]}}, "fermi_level_above_the_conduction_band_bottom_eV": {"300 K": [-0.11, -0.05, 0.01, 0.19], "600 K": [-0.28, -0.16, -0.03, 0.18], "900 K": [-0.46, -0.28, -0.09, 0.18]}, "conductivity_mass_in_electron_masses": {"300 K": [0.57, 0.57, 0.57, 0.61], "600 K": [0.58, 0.58, 0.59, 0.62], "900 K": [0.6, 0.6, 0.6, 0.64]}, "seebeck_mass_in_electron_masses": {"300 K": [2.2, 2.2, 2.1, 1.3], "600 K": [1.8, 1.8, 1.7, 1.3], "900 K": [1.6, 1.6, 1.5, 1.3]}, "highest_power_factor_over_relaxation_time_1e10_W_per_m_K2_s": {"300 K": 21, "600 K": 41, "900 K": 58}, "doping_at_that_power_factor_per_cm3": {"300 K": 2e+20, "600 K": 3e+20, "900 K": 4e+20}, "seebeck_coefficient_at_that_power_factor_microvolt_per_K": {"300 K": -163, "600 K": -171, "900 K": -172}, "gap_of_these_bands_eV": 2.49}, "structure": {"cell": {"a": 6.34, "b": 3.655, "c": 9.993, "beta": 107.83}, "sites": [["Sn", "2a", 0, 0, 0], ["N", "4i", 0.0787, 0, 0.5425], ["S", "4i", 0.4075, 0, 0.1539]], "relaxed_in": "r²SCAN+rVV10", "starting_structure": "a calculated one from the Alexandria database"}, "ground_state": {"method": "r²SCAN+rVV10", "program": "dft", "energy_above_hull_meV_per_atom": 11, "magnetic_order": "none"}, "notes_on_the_results": {"notes": ["The bands are r²SCAN's, corrected by a fit to HSE06's own levels at 74 k-points. Near the edges the fit misses a point that is left out of it by about 2 meV, on average.", "The bands have a gap of 2.49 eV, against a gap of 1.98 eV in r²SCAN with spin–orbit coupling.", "Within 0.3 eV of their bottom, the conduction bands have minima at the zone-boundary point k = (0.5, 0.5, 0) (one valley), at the zone-boundary point k = (0.5, 0.5, 0) (one valley) and at the zone-boundary point k = (1, 0, 0) (one valley, 0.03 eV higher). Here k is in the reciprocal axes of the conventional cell. Valleys with a barrier of under 15 meV between them count as one. Where two bands cross, the interpolation can make the crossing look like a valley.", "The sums count the calculated bands' states within 1.2 eV of the band edges, with BoltzTraP2's limit on the Fermi function's argument (fd._FD_XMAX) set to 60. For the second set, our script finds the mean squared velocity at each energy in bins of 0.005 meV, on up to eight randomly shifted k-meshes.", "BoltzTraP2 interpolated the bands from 3,156 k-points that symmetry leaves distinct, and misses further points near the edges by about 2 meV. The crystal's lattice planes lie up to 9.5 Å apart, so each k-point near a band edge was put on a line of 16 across the zone, at right angles to those planes. As a check, the sums were repeated with lines of half as many, and with a Fourier series that is smoother from one line to the next, each time with other random shifts. That changes the given tables of Seebeck coefficients and conductivities by 1% or less, with a coefficient's size taken as at least 86 μV/K and at most 500. The values along an axis are null wherever it conducts under 2% as well as the best, since the fit's errors of a few meV can exceed the bands' own dispersion along it.", "The values without an axis are for grains of all orientations side by side. In so low a symmetry the axes are the conductivity's principal ones, which are found anew at each doping and temperature. It can conduct under 5% as well along the third as it does at best, so the coefficient there is of little use.", "The remaining notes are on the crystal's structure and ground state.", "The crystal's relaxation began in space group P-1 with 5 atoms in the primitive cell, and ended within 0.03 Å of the higher symmetry of space group C2/m."]}, "run_times": {"this_property": ["r²SCAN single point, 2 runs (5 atoms): 10 s (112 k-points) and 13 s (360 k-points) on 4 vCPUs (AMD EPYC).", "r²SCAN single point with band energies, 3 runs (5 atoms, 112 k-points): from 9 s (bands at 98 k-points) to 25 s (bands at 297 k-points) on 4 vCPUs (AMD EPYC), summing to 46 s.", "r²SCAN+SOC single point with band energies, 6 runs (5 atoms, 112 k-points): from 4 s (bands at 4 k-points) to 23 s (bands at 182 k-points) on 16 vCPUs, summing to 82 s.", "Gaussian-process model of a hybrid's correction to the bands, 3 runs: 2 to 3 s each on 4 vCPUs (AMD EPYC), summing to 7 s.", "HSE06+SOC single point with band energies, 2 runs (5 atoms, 50 k-points, light settings): 35 s (bands at 28 k-points) and 41 s (bands at 20 k-points) on 16 vCPUs (Intel Xeon).", "r²SCAN+SOC single point with band energies, 10 runs (5 atoms, 112 k-points): from 11 s (bands at 245 k-points) to 35 s (bands at 244 k-points) on 16 vCPUs (Intel Xeon), summing to 2.6 min.", "BoltzTraP2, band interpolation and Boltzmann transport, 2 runs (5 atoms, 6 bands, 3,156 irreducible k-points): 2.0 to 2.1 min each on 16 vCPUs (AMD EPYC).", "BoltzTraP2, band interpolation and Boltzmann transport (5 atoms, 6 bands, 1,580 irreducible k-points): 51 s on 4 vCPUs (AMD EPYC).", "BoltzTraP2, band interpolation and search for valleys (5 atoms, 6 bands, 719 irreducible k-points): 15 s on 4 vCPUs (AMD EPYC).", "Together these used 2.7 vCPU-hours."]}}